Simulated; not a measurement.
{"formula": "CsKCa2Sb2", "space_group": "P4mm", "property": "lattice thermal conductivity", "of": {"temperature_K": 300}, "method": {"name": "the phonons' Boltzmann equation with three-phonon, four-phonon and isotope scattering, and wave-like tunnelling between branches, on forces from r²SCAN+rVV10", "program": "The DFT code, phono3py 4.13 and FourPhonon 1.3, with our own scripts for the force constants", "known_error": "In our test of r²SCAN near 300 K on 44 crystals that are bonded in three dimensions, it lay typically 13% above single crystals' measured values and 50% above polycrystals', and one in ten was off by a factor of 2."}, "notes": ["Cs and K are ordered here on sites with like surroundings, over which a real sample may mix them at random. The conductivity is the ordered model's. Scattering by disorder is left out, so the disordered alloy's may be several times lower, above all where it mixes unlike masses.", "The conductivity is a mean over directions, for the perfect lattice as it is at 0 K, whether or not that survives to this temperature.", "The force constants were fitted to the forces in 156 randomly displaced supercells, with Born charges found by perturbation theory with r²SCAN.", "The strongest bonds set the cubic forces' share, which says little of a loosely held atom.", "The carriers' medians are weighted by the heat that each mode carries, and that of the free path needn't be the product of the other two. These medians follow whichever modes still carry the heat, so more scattering can raise them.", "The carriers' speed along a direction is only its part that way, and the figures that name no direction are of the mean.", "Branches are counted from the lowest at each wavevector.", "The phonons' mesh has 2,025 wavevectors, and a listed mode's share of the heat is that of all its equivalent wavevectors together. The modes nearest Γ also stand for the longer waves that the mesh misses, so their shares, and those of the lowest frequencies, depend on the mesh. The four-phonon rates are sampled at random, so the lifetime and share of a mode that is scattered mostly that way can be far off.", "Tunnelling between branches is in the conductivity, and is left out of the shares of the heat and of the medians.", "An element's sites are numbered in the order in which the structure lists them.", "Wavevectors q are in the reciprocal axes of the conventional cell.", "The values leave out spin–orbit coupling.", "The remaining notes are on the crystal's structure and ground state.", "The gap in r²SCAN+rVV10 is typically 20 to 30% too narrow, by our tests."], "values": {"conductivity_W_per_m_K": 1.0, "conductivity_by_axis_W_per_m_K": {"a": 1.3, "b": 1.3, "c": 0.47}, "isotopically_pure_conductivity_W_per_m_K": 1.0, "conductivity_in_100_nm_grains_W_per_m_K": 0.81, "conductivity_by_axis_within_one_100_nm_grain_W_per_m_K": {"a": 1.0, "b": 1.0, "c": 0.36}, "frequency_below_which_heat_is_carried_in_100_nm_grains_cm-1": {"50%": 52, "90%": 196}, "percent_of_heat_by_the_lowest_three_branches_in_100_nm_grains": 50, "lattice_thermal_diffusivity_mm2_per_s": 1.0, "isochoric_heat_capacity_MJ_per_m3_K": 0.99, "heat_carriers": {"median_free_path_nm": 8.7, "median_speed_km_per_s": 1.7, "median_lifetime_ps": 5.3, "percent_of_heat_capacity_that_carries_half_the_heat": 2.6}, "heat_carriers_along_the_best_direction": {"median_speed_km_per_s": 1.3, "median_lifetime_ps": 4.8, "percent_of_heat_capacity_that_carries_half_the_heat": 2.0}, "heat_carriers_along_the_worst_direction": {"median_speed_km_per_s": 1.1, "median_lifetime_ps": 8.1, "percent_of_heat_capacity_that_carries_half_the_heat": 0.39}, "frequency_below_which_heat_is_carried_cm-1": {"50%": 34, "90%": 188}, "percent_of_heat_by_frequency_cm-1": {"0 to 25": 37, "25 to 50": 22, "50 to 75": 8, "75 to 100": 5, "100 to 125": 2, "125 to 150": 1, "150 to 175": 10, "175 to 200": 9, "200 to 225": 7}, "percent_of_heat_by_branch": {"1": 17, "2": 23, "3": 19, "4": 1, "5": 1, "6": 1, "7 to 18": 37}, "modes_that_carry_the_most_heat": [{"branch": 3, "at": "q = (1/15, 0, 0)", "equivalent_wavevectors": 4, "frequency_cm-1": 14, "speed_km_per_s": 3.4, "lifetime_ps": 56, "percent_of_heat": 4.0}, {"branch": 2, "at": "q = (1/15, 1/15, 0)", "equivalent_wavevectors": 4, "frequency_cm-1": 13, "speed_km_per_s": 2.2, "lifetime_ps": 110, "percent_of_heat": 3.0}, {"branch": 2, "at": "q = (1/15, 0, 1/9)", "equivalent_wavevectors": 8, "frequency_cm-1": 11, "speed_km_per_s": 1.8, "lifetime_ps": 68, "percent_of_heat": 2.4}, {"branch": 2, "at": "q = (1/15, 0, 0)", "equivalent_wavevectors": 4, "frequency_cm-1": 9, "speed_km_per_s": 2.2, "lifetime_ps": 68, "percent_of_heat": 2.1}, {"branch": 3, "at": "q = (1/15, 0, 1/9)", "equivalent_wavevectors": 8, "frequency_cm-1": 17, "speed_km_per_s": 2.9, "lifetime_ps": 19, "percent_of_heat": 1.8}, {"branch": 2, "at": "q = (1/15, 1/15, 1/9)", "equivalent_wavevectors": 8, "frequency_cm-1": 14, "speed_km_per_s": 2.1, "lifetime_ps": 41, "percent_of_heat": 1.8}, {"branch": 1, "at": "q = (1/15, 0, 0)", "equivalent_wavevectors": 4, "frequency_cm-1": 5, "speed_km_per_s": 1.4, "lifetime_ps": 130, "percent_of_heat": 1.5}, {"branch": 1, "at": "q = (1/15, 0, 1/9)", "equivalent_wavevectors": 8, "frequency_cm-1": 10, "speed_km_per_s": 2.0, "lifetime_ps": 30, "percent_of_heat": 1.3}], "heat_capacity_weighted_anharmonic_linewidth_percent_of_frequency": 3.6, "cubic_forces_at_classical_thermal_displacements_percent_of_harmonic": 21, "four_phonon_percent_of_heat_carrying_phonons_scattering": 15, "tunnelling_percent_of_conductivity": 7}, "structure": {"cell": {"a": 5.366, "c": 8.488}, "sites": [["Cs", "1a", 0, 0, 0], ["K", "1b", 0.5, 0.5, 0.2699], ["Ca", "2c", 0.5, 0, 0.6332], ["Sb", "1a", 0, 0, 0.4397], ["Sb", "1b", 0.5, 0.5, 0.8298]], "relaxed_in": "r²SCAN+rVV10", "starting_structure": "a calculated one from the Open Quantum Materials Database"}, "ground_state": {"method": "r²SCAN+rVV10", "program": "dft", "energy_above_hull_meV_per_atom": 17, "magnetic_order": "none"}, "notes_on_the_results": {"notes": ["The conductivity would be 20% higher without four-phonon scattering, and 2% lower in the relaxation-time approximation.", "Our own correction for the longest sound waves, which phono3py's mesh samples poorly, gives 8% of the conductivity.", "The grains' walls are taken to scatter every phonon. The conductivity in grains includes 0.07 W/(m K) of tunnelling, which was calculated again with the walls' scattering added to the modes' widths. The values by axis within one grain include tunnelling.", "Tunnelling isn't calculated again for the mean values without four-phonon scattering and with one isotope of each element, but is held at 0.07 W/(m K).", "By the fitted force constants, the lowest optical mode at Γ is 48 cm⁻¹, moving the atoms mostly perpendicular to c, with 54% of its kinetic energy on Cs and 29% on Sb (24% on Sb1); and the lowest mode of the waves that double the cell, at Z, is 14 cm⁻¹, moving the atoms mostly perpendicular to c, with 55% of its kinetic energy on Sb (30% on Sb1 and 26% on Sb2), 27% on Cs and 17% on Ca. Under 40 cm⁻¹ the fit can be off by tens of cm⁻¹, and can hide a weak instability. A mode can be low because its atoms are heavy, so these shares needn't show which atom is held most loosely.", "A separate calculation of its harmonic spectrum, by frozen waves, found no imaginary mode at its own wavevectors."]}, "run_times": {"this_property": ["Drawing of randomly displaced supercells: 1 s on 4 vCPUs (Intel Xeon).", "r²SCAN+rVV10 single point, 102 runs: from 7 s to 23 s (both of those: 24 atoms, 2×2×2 k-mesh) on 16 vCPUs (Intel Xeon), summing to 20 min.", "r²SCAN+rVV10 single point, 58 runs: from 12 s (18 atoms, 6 k-points) to 34 s (18 atoms, 12 k-points) on 4 vCPUs (Intel Xeon), summing to 22 min.", "r²SCAN DFPT permittivity and Born charges with their ground state (6 atoms, 64 k-points, further k-points of its own for the field's response): 52 s on 4 vCPUs (Intel Xeon).", "phono3py and FourPhonon, phonon Boltzmann transport with three-phonon scattering and randomly sampled four-phonon processes, after a fit of force constants to given forces (6 atoms, 2,025 three-phonon q-points): 3.8 min on 16 vCPUs (Intel Xeon).", "Together these used 7.8 vCPU-hours."]}}